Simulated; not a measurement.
{"formula": "MnNi4", "space_group": "I4/m", "property": "optical response and colour of a metal", "method": {"name": "r²SCAN", "program": "dft", "known_error": "In our tests on 21 metals, its reflectance near 633 nm missed the measured one by 4 percentage points in the median, but by 19 to 28 in copper, TiN and AuAl₂, and in an earlier test by 38 in VN."}, "notes": ["The spectrum is that of independent particles, without local fields or spin–orbit coupling. The free electrons' damping isn't calculated, but taken as 0.1 eV. The transitions between bands are smeared by 0.1 eV, and their lifetimes, which would smooth peaks and dips, are left out.", "A reflectance is a flat surface's at normal incidence, and the colour is that of its mirror reflection in daylight. They and ε are means over polarisations. The film is free-standing and has that mean ε, and the sunlight is AM1.5G. The sphere is far smaller than the wavelength, and a value for a range is a mean over photon energy.", "These are the figures of the magnetic order that is given, and can change much with that order. The plasma energy and colour can be far off if the moments are false.", "The lowest plasmon is taken as the first energy at which ε₁ rises through zero with an ε₂ under 2, or under 5 if that zero is sharp. The strongest peak of energy loss can lie far higher. Over 8 eV ε₁ often grazes zero, so the plasmon can be many eV wide, and another zero could have counted. Its energy hasn't been tested against measurement.", "The remaining notes are on the crystal's structure and ground state.", "r²SCAN can give a metal moments that are too large, or that the real one lacks, and can choose the wrong order."], "structure": {"cell": {"a": 5.593, "c": 3.552}, "sites": [["Mn", "2a", 0, 0, 0], ["Ni", "8h", 0.195, 0.4027, 0]], "relaxed_in": "r²SCAN", "starting_structure": "a calculated one from the Alexandria database"}, "values": {"unscreened_plasma_energy_of_free_electrons_eV": 5.58, "least_unscreened_plasma_energy_over_polarisations_eV": 5.53, "polarisation_of_plasmon_and_onset": "none, as they are those of the mean ε", "lowest_plasmon_eV": 11.58, "interband_onset_eV": null, "reflectance_percent": {"450 nm": 60, "550 nm": 63, "633 nm": 66, "650 nm": 66}, "permittivity_at_633_nm": {"ε1": -10, "ε2": 24}, "interband_ε2": {"0.5 eV": 49, "0.75 eV": 47, "1 eV": 41, "1.25 eV": 38, "1.5 eV": 30, "2 eV": 23, "3 eV": 12, "5 eV": 7.1}, "plasmonic_quality_−ε1/ε2_at_633_nm": 0.43, "colour_CIELAB": {"L*": 84, "a*": 0, "b*": 4, "C*": 4}, "sunlight_absorbed_by_an_opaque_piece_percent": 33, "daylight_through_a_10_nm_film_percent": 20, "width_of_hyperbolic_range_eV": 0.0, "absorption_of_a_small_sphere_in_water_um2_per_um3": {"400 to 700 nm": 15, "700 to 1350 nm": 3.9}, "mean_interband_ε2_from_800_to_2500_nm": 40}, "ground_state": {"method": "r²SCAN", "program": "dft", "energy_above_hull_meV_per_atom": 54, "magnetic_order": "ferromagnetic"}, "notes_on_the_results": {"notes": ["The free electrons' plasma energy is 5.58 eV (5.5 across c and 5.7 along c). The mean ε₁ first rises through zero at 10.45 eV, but with an ε₂ of 2.1 that is too damped to count as a plasmon. With such a loss a zero counts only if its width is under a fifth of its energy, and this one's width is 7.95 eV. The lowest zero that is sharp, or has little loss, is the plasmon at 11.58 eV.", "Up to 8 eV, the mean ε₂ of the transitions between bands has a local peak of 3.6 at 7.3 eV. It is already over 1 at 0.3 eV, the lowest energy that is looked at, so no onset is given. A clear window, in which it stays under 1 just above the plasmon, is looked for only where the plasmon lies under 5 eV.", "The absorption of a small sphere of it in water has no strong, clear peak between 0.5 and 5 eV, but rises to 71 μm² per μm³ by 5 eV. The sphere's plasmon needs ε₁ near −3.5 and a small ε₂."]}, "run_times": {"this_property": ["r²SCAN single point with independent-particle optics (5 atoms, 2,048 k-points, 44 empty bands, spin-polarised): 52 min on 4 vCPUs (AMD EPYC)."]}}